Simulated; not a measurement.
{"formula": "Mn2ZnGa2", "space_group": "C2/m", "property": "electric field gradients and quadrupole couplings", "method": {"name": "r²SCAN", "program": "dft", "known_error": "In our tests on 74 crystals, none a known magnet or with a U, 83 quadrupole couplings lay typically 10% from the measured ones, but small ones can be far off, and in four salts with nearly degenerate d orbitals Fe's Mössbauer splittings were mostly 1.6 to 3 times too large."}, "notes": ["The gradients are for atoms at rest. Vzz is the tensor's principal value of largest size. A coupling is the size of eQVzz/h, for the isotope's tabulated quadrupole moment Q (Stone, IAEA, INDC(NDS)-0833, 2021).", "The gradients are those of the magnetic state, whose order, uneven filling of the orbitals or slight distortion can give a site a gradient or an asymmetry that the structure's symmetry forbids. Where it makes a site's atoms differ, the largest is given. An NQR line leaves out the hyperfine field of that order, which would split it.", "The remaining notes are on the crystal's structure and ground state.", "r²SCAN can give a metal moments that are too large, or that the real one lacks, and can choose the wrong order.", "r²SCAN's large moments on Mn made several metals' volumes over 5% too large in our tests."], "caution": "Some of these results are doubtful; see the notes after them.", "structure": {"cell": {"a": 4.056, "b": 3.915, "c": 9.83, "beta": 91.05}, "sites": [["Mn", "4i", 0.2465, 0, 0.4093], ["Zn", "2a", 0, 0, 0], ["Ga", "4i", 0.2783, 0, 0.7774]], "relaxed_in": "r²SCAN", "starting_structure": "a calculated one from the Alexandria database"}, "values": {"sites": {"Mn": {"Vzz_1e21_V_per_m2": -1.22, "asymmetry": 0.29, "isotope": "55Mn", "quadrupole_coupling_size_MHz": 9.75, "highest_NQR_line_MHz": 2.88}, "Zn": {"Vzz_1e21_V_per_m2": -8.16, "asymmetry": 0.23, "isotope": "67Zn", "quadrupole_coupling_size_MHz": 24.1, "highest_NQR_line_MHz": 7.14}, "Ga": {"Vzz_1e21_V_per_m2": -6.25, "asymmetry": 0.17, "Vzz_axis": "towards a neighbouring Zn", "isotope": "69Ga", "quadrupole_coupling_size_MHz": 25.8, "highest_NQR_line_MHz": 13.0}}}, "ground_state": {"method": "r²SCAN", "program": "dft", "energy_above_hull_meV_per_atom": 145, "magnetic_order": "antiferromagnetic"}, "notes_on_the_results": {"notes": ["By Löwdin's projections, Ga's p orbital along the axis of Vzz holds 1.09 electrons, and the two across it 0.80 each on average. These counts move charge from anions to cations, so they compare only between sites with like neighbours, and to about 0.03 electron. In our tests such counts followed large changes of a gradient, but not always those of about 10%.", "At Mn and Zn, a coarser mesh of k-points may change the gradient by up to a quarter, or by 0.04 × 10²¹ V/m² where it is small."]}, "run_times": {"this_property": ["r²SCAN single point with electric field gradients, 2 runs (10 atoms, spin-polarised): 57 s (1,296 k-points) and 86 s (2,646 k-points) on 16 vCPUs (AMD EPYC).", "r²SCAN single point (10 atoms, 648 k-points, spin-polarised): 56 s on 16 vCPUs (AMD EPYC).", "Together these used 53 vCPU-minutes."]}}